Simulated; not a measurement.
{"formula": "Sc4Co4Ga", "space_group": "C2/m", "property": "Bader charges", "method": {"name": "r²SCAN, with Bader's analysis of the density", "program": "our DFT code", "known_error": "In our tests on over 100 crystals, our DFT code's and VASP's mean charges of an element differed by 0.01 e in the median, and by about 0.3 e at most, in perchlorates, where our DFT code's match a calculation with all the electrons."}, "notes": ["Sites are numbered by element in the order of the structure's list, and are given only where an element's atoms differ by 0.05 e or more.", "A Bader charge is not an oxidation state: in a salt it's usually smaller, and in an alloy it also counts how the atoms share the space.", "Our own script averages the atoms' charges, and gives any maximum of the density on a bond between two like atoms of a non-metal or metalloid to those atoms.", "Electrons between the atoms, as in an electride, count as an atom's unless the density has a maximum there.", "The remaining notes are on the crystal's structure and ground state.", "r²SCAN puts the magnetic metals Cr, Fe and Co too low in energy beside many of their compounds, so one that has been made can seem unstable, most of all where that element is among its competing phases.", "r²SCAN can give a metal moments that are too large, or that the real one lacks, and can choose the wrong order."], "values": {"mean_charges_e": {"Sc": 1.48, "Co": -1.33, "Ga": -0.57}, "charges_of_unlike_sites_e": {"Co1": -1.53, "Co2": -1.14}, "mean_basin_volumes_Å3": {"Sc": 11.8, "Co": 20.3, "Ga": 18.6}}, "structure": {"cell": {"a": 9.293, "b": 4.019, "c": 8.397, "beta": 110.35}, "sites": [["Sc", "4i", 0.1126, 0, 0.3834], ["Sc", "4i", 0.2485, 0, 0.8408], ["Co", "4i", 0.4059, 0, 0.3794], ["Co", "4i", 0.4597, 0, 0.1452], ["Ga", "2a", 0, 0, 0]], "relaxed_in": "r²SCAN", "starting_structure": "a guess, made by putting other elements into another crystal's structure, and relaxing or resizing it with learned potentials"}, "ground_state": {"method": "r²SCAN", "program": "our DFT code", "energy_above_hull_meV_per_atom": 119, "magnetic_order": "antiferromagnetic"}, "run_times": {"this_property": ["Our DFT code, r²SCAN single point with Bader charges (18 atoms, 360 k-points, spin-polarised): 2.2 min on 16 vCPUs (AMD EPYC)."]}}